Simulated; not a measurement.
{"formula": "CsCuNpSe3", "space_group": "Cmcm", "property": "band gap", "method": {"name": "HSE06, without phonons or spin–orbit coupling", "program": "dft", "known_error": "We have no test on such magnets, and in our tests on four magnetic dioxides of actinides HSE06 missed the measured gap by 0.3 eV on average."}, "notes": ["HSE06's band edges were sought on its k-mesh, at points where the ground state's bands lie at or near their edges, and where its own levels pointed to a narrower gap. So a place that symmetry doesn't fix is usually taken from those bands, and is only rough.", "Spin–orbit coupling, which is left out, splits a partly filled f shell, and may change this gap markedly.", "Coordinates of k are in the reciprocal axes of the conventional cell.", "The remaining notes are on the crystal's structure and ground state.", "A partly filled 5f shell has several states in r²SCAN, and a calculation can end in one that is up to 0.1 eV per atom above the lowest, with another gap and another ranking of the magnetic orders.", "The ground state's moments on neptunium are the spins alone, without the orbital moments that spin–orbit coupling brings. The real moments on neptunium, and their order, may be quite different, or they may vanish.", "r²SCAN puts the filled 5f levels of neptunium too high and the empty ones too low, so the real gap may be much wider than r²SCAN's.", "r²SCAN+rVV10 can choose the wrong magnetic order, or give one to a crystal that really has none."], "structure": {"cell": {"a": 4.121, "b": 15.676, "c": 10.689}, "sites": [["Cs", "4c", 0, 0.2586, 0.25], ["Cu", "4c", 0, 0.5349, 0.25], ["Np", "4a", 0, 0, 0], ["Se", "4c", 0, 0.9453, 0.25], ["Se", "8f", 0, 0.3821, 0.5589]], "relaxed_in": "r²SCAN+rVV10", "starting_structure": "a calculated one from the Open Quantum Materials Database"}, "values": {"band_gap_eV": 1.83, "gap_type": "indirect", "valence_top_at": "Γ", "conduction_bottom_at": "near k = (0.48, 0, 0.5)", "least_direct_gap_eV": 2.02, "least_direct_gap_at": "zone-boundary point k = (0.5, 0.5, 0)", "band_gap_with_spin_orbit_eV": null}, "ground_state": {"method": "r²SCAN+rVV10", "program": "dft", "energy_above_hull_meV_per_atom": 0, "band_gap_eV": 0.91, "band_gap_with_spin_orbit_eV": 0.83, "magnetic_order": "antiferromagnetic"}, "notes_on_the_results": {"notes": ["HSE06 with spin–orbit coupling isn't set up here for magnets. The change that the coupling makes in r²SCAN+rVV10 would leave a gap of 1.74 eV, but what it does to this partly filled shell there needn't hold in HSE06."]}, "run_times": {"this_property": ["HSE06 single point with band energies, 2 runs (12 atoms, 24 k-points, bands at 6 k-points, spin-polarised): 11 to 22 min each on 16 vCPUs (Intel Xeon).", "PBEsol+U single point, 2 runs (12 atoms, 10 k-points, spin-polarised): 52 s to 4.3 min each on 4 vCPUs (Intel Xeon).", "PBEsol+U search for the lowest filling of the orbitals (12 atoms, 10 k-points, spin-polarised, light settings): 6.5 min on 4 vCPUs (Intel Xeon).", "Together these used 9.5 vCPU-hours."]}}